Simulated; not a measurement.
{"formula": "AgZnIn2", "space_group": "Amm2", "property": "relaxed structure and formation energy", "method": {"name": "r²SCAN", "program": "dft", "known_error": "On alloys and other crystals with few anions or none in our tests, it missed measured formation enthalpies by 0.05 eV per atom and volumes by 1.5% on average. Its competing phases and elements may have used any of our builds. Put on one zero, their energies agreed within 0.13 meV per atom in nine of ten, but about one magnetic run in fifty ended in another state."}, "notes": ["A learned potential took the relaxation's first steps, and DFT finished it. No distortion of lower symmetry was looked for, except any that an order of spins or orbitals brings, so the crystal may be unstable against one.", "The hull is built from a list of measured and predicted phases of these elements, in the same method. Most of those were relaxed by a learned potential and then loosely by DFT, which in a few left the potential's cell as it was.", "In our tests the cohesive energies of 22 transition metals missed by 0.4 eV per atom on average, and a compound carries its elements' errors in proportion.", "The states at the Fermi level are averaged over about 0.1 eV.", "A label such as In1 counts that element's sites, in the structure's order.", "The formation energy is relative to fcc Ag, hcp Zn and tetragonal In.", "Our list of phases has no other structure of this formula, so none was compared."], "values": {"formation_energy_eV_per_atom": 0.014, "energy_above_hull_meV_per_atom": 65, "cohesive_energy_eV_per_atom": 2.27, "band_gap_eV": 0.0, "states_at_fermi_level_per_eV_per_atom": 0.3, "unenhanced_sommerfeld_coefficient_mJ_per_K2_per_mol_of_atoms": 0.72, "density_g_per_cm3": 8.02, "volume_Å3_per_atom": 20.85, "magnetic_order": "none", "dimensions_of_bonding": 3, "is_polar": true, "nearest_neighbours_Å": {"Ag–Zn": 2.68, "Zn–In": 2.76, "Ag–In": 2.81}, "neighbours": {"Ag": "2 Zn at 2.68 Å and 7 In (1 at 2.81, 2 at 2.95 and 4 at 2.98 Å)", "Zn": "2 Ag at 2.68 Å and 7 In (1 at 2.76, 4 at 2.97 and 2 at 2.99 Å)", "In1": "3 Ag (1 at 2.81 and 2 at 2.95 Å), 4 Zn at 2.97 Å and 4 In at 3.53 Å", "In2": "3 Zn (1 at 2.76 and 2 at 2.99 Å), 4 Ag at 2.98 Å and 4 In at 3.53 Å"}, "shortest_distances_of_other_pairs_Å": {"Ag–Ag": 3.76, "Zn–Zn": 3.76}, "lowest_mixture_of_other_formulas": [{"formula": "Ag3ZnIn8", "space_group": "Pm-3m", "share_of_atoms": 0.5, "formation_energy_eV_per_atom": -0.052, "structure_is_by_analogy": true}, {"formula": "AgIn2", "space_group": "Fm-3m", "share_of_atoms": 0.25, "formation_energy_eV_per_atom": -0.066, "structure_is_by_analogy": true}, {"formula": "AgZn5", "space_group": "P-62m", "share_of_atoms": 0.25, "formation_energy_eV_per_atom": -0.032, "structure_is_from": "OQMD"}], "energy_above_that_mixture_meV_per_atom": 65}, "structure": {"cell": {"a": 4.367, "b": 3.758, "c": 10.162}, "sites": [["Ag", "2a", 0, 0, 0], ["Zn", "2b", 0.5, 0, 0.153], ["In", "2a", 0, 0, 0.7233], ["In", "2b", 0.5, 0, 0.4244]], "relaxed_in": "r²SCAN", "before_relaxation": {"source": "a calculated one from the Alexandria database", "space_group": "Amm2", "cell": {"a": 4.443, "b": 3.648, "c": 10.595}, "sites": [["Ag", "2a", 0, 0, 0], ["Zn", "2b", 0.5, 0, 0.1509], ["In", "2a", 0, 0, 0.727], ["In", "2b", 0.5, 0, 0.4187]]}}, "notes_on_the_results": {"notes": ["The AgIn₂ in the mixture lies 19 meV per atom below a measured form, which is in space group I4/mcm (COD 1509415).", "No lower state came from starting with parallel spins."]}, "run_times": {"relaxation_and_ground_state": ["The learned potential PET-MAD, first guess at the structure, which DFT may not use (4 atoms): 18 s on 4 vCPUs (AMD EPYC).", "r²SCAN single point, 4 runs (4 atoms): from 8 s (120 k-points, spin-polarised) to 13 s (420 k-points, spin-polarised, light settings) on 4 vCPUs (AMD EPYC), summing to 42 s.", "r²SCAN relaxation (4 atoms, 480 k-points, 8 steps): 28 s on 4 vCPUs (AMD EPYC).", "r²SCAN relaxation (4 atoms, 2,808 k-points, 6 steps): 25 s on 16 vCPUs (AMD EPYC).", "r²SCAN single point with band energies (4 atoms, 576 k-points, bands at 446 k-points): 30 s on 4 vCPUs (AMD EPYC).", "Together these used 15 vCPU-minutes."]}}